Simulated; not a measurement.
{"formula": "Mn2TiSb", "space_group": "Fm-3m", "property": "magnetic ground state among collinear orders", "method": {"name": "r²SCAN", "program": "dft", "known_error": "On metals of V to Ni other than oxides and halides in our tests, it told rightly whether a magnet has a net moment or is an antiferromagnet in 82 of 96, made strong magnets' net moments 14% too large on average, and gave moments to 13 of 22 that have no magnetic order. Its competing phases and elements may have used any of our builds. Put on one zero, their energies agreed within 0.13 meV per atom in nine of ten, but about one magnetic run in fifty ended in another state."}, "notes": ["The moments are spins alone, and a site's is that within a sphere whose radius is about 0.4 of its atom's shortest bond.", "The values with spin–orbit coupling rest on a further run, with no atom moved and the spins started along c. All the others leave it out.", "Moments that are too large can reverse the polarisation's sign, as they do in iron.", "In our tests r²SCAN made most magnetic metals' net moments too large, a few by over half. A weak moment can be several times too large, and even a large one may not be real.", "r²SCAN's large moments on Mn made several metals' volumes over 5% too large in our tests."], "caution": "Some of these results are doubtful; see the notes after them.", "values": {"magnetic_order": "ferrimagnetic", "kind_of_order_is_decided_in_this_method": true, "net_moment_μB_per_formula_unit": 5.08, "magnetisation_T": 0.92, "site_moments_μB": {"Mn": 3.43, "Ti": -1.37}, "spin_polarisation_at_fermi_level_percent": -16, "with_spin_orbit": {"sizes_of_spin_moments_μB": {"Mn": 3.42, "Ti": 1.37}, "net_spin_moment_μB_per_formula_unit": 5.07}, "without_it_on_the_same_k_points": {"sizes_of_spin_moments_μB": {"Mn": 3.43, "Ti": 1.37}, "net_spin_moment_μB_per_formula_unit": 5.08}, "list_of_orders": [{"order": "the ground state's order (spins opposed in all of the Mn–Ti pairs at 2.75 Å and none of the Mn–Mn pairs at 3.18 Å)", "energy_meV_per_magnetic_atom": 0}, {"order": "spins opposed in 2/3 of the Mn–Mn pairs at 3.18 Å (no moment on Ti)", "energy_meV_per_magnetic_atom": 180}, {"order": "spins opposed in 1/3 of the Mn–Mn pairs at 3.18 Å (no moment on Ti)", "energy_meV_per_magnetic_atom": 201}]}, "structure": {"cell": {"a": 6.359}, "sites": [["Mn", "8c", 0.25, 0.25, 0.25], ["Ti", "4a", 0, 0, 0], ["Sb", "4b", 0.5, 0.5, 0.5]], "relaxed_in": "r²SCAN", "starting_structure": "a calculated one from the Alexandria database"}, "ground_state": {"method": "r²SCAN", "program": "dft", "energy_above_hull_meV_per_atom": 77}, "notes_on_the_results": {"notes": ["By their coarse meshes of k-points, the list's energies can be several meV off.", "The polarisation is averaged over about 0.1 eV, and is negative since it favours the minority spin.", "Spins are opposed in all of the Mn–Ti pairs at 2.75 Å and in none of the Mn–Mn pairs at 3.18 Å.", "This is the lowest state found from eight collinear starts. The list's distances and energies, per Mn or Ti atom, are from rougher runs with fewer k-points, on the structure relaxed from parallel spins. Some spins of a parallel start turned over by themselves, so there is no relaxed parallel state to compare with. One of the rougher runs did end with its spins parallel on Mn with Ti opposed (0.2 to 2.9 μB on Mn and 0.9 μB on Ti), at +396 on the list's scale. The list leaves out further states, from +204 up."]}}